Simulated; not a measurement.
{"formula": "RbLuNiS3", "space_group": "P2_1/m", "property": "magnetic ground state among collinear orders", "method": {"name": "r²SCAN+rVV10", "program": "dft", "known_error": "On insulators without a U in our tests, it told rightly whether a magnet has a net moment or is an antiferromagnet in 124 of 135, missed measured ordered moments by 0.4 μB on average, and gave an order to 9 of 22 that really have none. Its competing phases and elements may have used any of our builds. Put on one zero, their energies agreed within 0.13 meV per atom in nine of ten, but about one magnetic run in fifty ended in another state."}, "notes": ["The moments are spins alone, and a site's is that within a sphere whose radius is about 0.4 of its atom's shortest bond.", "A label such as S1 counts that element's sites, in the structure's order.", "r²SCAN's large moments can open a gap in a chalcogenide or pnictide of Fe, Co or Ni that is really a metal, as FeSe is, though a real gap may also be over twice as wide."], "caution": "Some of these results are doubtful; see the notes after them.", "structure": {"cell": {"a": 8.875, "b": 3.869, "c": 9.172, "beta": 109.6}, "sites": [["Rb", "2e", 0.2034, 0.25, 0.2353], ["Lu", "2e", 0.6672, 0.25, 0.1403], ["Ni", "2e", 0.0798, 0.25, 0.5935], ["S", "2e", 0.1232, 0.25, 0.8516], ["S", "2e", 0.5315, 0.25, 0.8383], ["S", "2e", 0.8177, 0.25, 0.458]], "relaxed_in": "r²SCAN+rVV10", "starting_structure": "a calculated one from the Open Quantum Materials Database"}, "values": {"magnetic_order": "antiferromagnetic", "kind_of_order_is_decided_in_this_method": true, "net_moment_μB_per_formula_unit": 0.0, "site_moments_μB": {"Ni": [1.04, -1.04], "S1": [0.08, -0.08], "S3": [0.09, -0.09]}, "list_of_orders": [{"order": "spins opposed in none of the Ni–Ni pairs at 2.66 Å, all at 8.25 Å and none at 8.50 Å", "energy_meV_per_magnetic_atom": -3.3}, {"order": "spins opposed in none of the Ni–Ni pairs at 2.66 Å, all at 8.25 Å and all at 8.50 Å", "energy_meV_per_magnetic_atom": -1.7}, {"order": "parallel spins", "energy_meV_per_magnetic_atom": 0}, {"order": "spins opposed in none of the Ni–Ni pairs at 2.66 Å, none at 8.25 Å and all at 8.50 Å", "energy_meV_per_magnetic_atom": 1.1}, {"order": "the ground state's order (spins opposed in half of the Ni–Ni pairs at 2.66 Å, half at 8.25 Å and half at 8.50 Å)", "energy_meV_per_magnetic_atom": 10.3}, {"order": "spins opposed in all of the Ni–Ni pairs at 2.66 Å, all at 8.25 Å and all at 8.50 Å", "energy_meV_per_magnetic_atom": 70}]}, "ground_state": {"method": "r²SCAN+rVV10", "program": "dft", "energy_above_hull_meV_per_atom": 71}, "notes_on_the_results": {"notes": ["By their coarse meshes of k-points, the list's energies can be several meV off.", "Spins are opposed in half of the Ni–Ni pairs at 2.66 Å. The spins form alternating (012) layers, 2.9 Å apart.", "This is the lowest state found from ten collinear starts. The list's distances and energies, per Ni, are from rougher runs with fewer k-points, on the structure relaxed from parallel spins. With the two compared states relaxed and with the full k-points, this state lies 6.3 meV per Ni below parallel spins. The order that is lowest in the list ends 8.0 meV per Ni above this one. The list leaves out further states, from +70 up.", "In its magnetic order, a distortion strains the crystal by up to 0.6% and shifts atoms by up to 0.02 Å, which is averaged out in the structure that is given."]}}